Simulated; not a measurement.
{"formula": "MnWO4", "space_group": "P2_1/c", "property": "Bader charges", "method": {"name": "r²SCAN+U (U = 1.7 eV on Mn and 3 eV on W), with Bader's analysis of the density", "program": "our DFT code", "known_error": "In our tests on over 100 crystals, our DFT code's and VASP's mean charges of an element differed by 0.01 e in the median, and by about 0.3 e at most, in perchlorates, where our DFT code's match a calculation with all the electrons."}, "notes": ["A Bader charge is not an oxidation state: in a salt it's usually smaller, and in an alloy it also counts how the atoms share the space.", "Our own script averages the atoms' charges, and gives any maximum of the density on a bond between two like atoms of a non-metal or metalloid to those atoms.", "The values leave out spin–orbit coupling.", "The remaining notes are on the crystal's structure and ground state.", "In our tests on oxides of divalent Mn or Ni, the gap in r²SCAN with a U was mostly too narrow, by up to 1.8 eV.", "r²SCAN+U can choose the wrong magnetic order, or give one to a crystal that really has none."], "caution": "The crystal's structure or ground state is in some doubt; see the notes after the results.", "values": {"mean_charges_e": {"Mn": 1.62, "W": 3.22, "O": -1.21}, "mean_basin_volumes_Å3": {"Mn": 10.0, "W": 8.6, "O": 12.8}}, "structure": {"cell": {"a": 5.669, "b": 4.76, "c": 5.571, "beta": 111.44}, "sites": [["Mn", "2a", 0, 0, 0], ["W", "2d", 0.5, 0, 0.5], ["O", "4e", 0.1851, 0.1755, 0.3834], ["O", "4e", 0.3751, 0.7234, 0.6866]], "relaxed_in": "r²SCAN+U (U = 1.7 eV on Mn and 3 eV on W)", "starting_structure": "a calculated one from the Alexandria database"}, "ground_state": {"method": "r²SCAN+U", "program": "our DFT code", "energy_above_hull_meV_per_atom": 95, "magnetic_order": "antiferromagnetic", "kind_of_order_is_decided_in_this_method": false}, "notes_on_the_results": {"notes": ["The remaining notes are on the crystal's structure and ground state.", "The crystal lies 95 meV per atom above another structure of this formula, a measured one (COD 9013908) in space group P2/c.", "The magnetic order is undecided, since the lowest states are too close to rank with confidence.", "The gap depends on the order: in r²SCAN+U and on the same k-points, another state, with a net moment of 5.0 μB per formula unit, has no gap."]}, "run_times": {"this_property": ["Our DFT code, r²SCAN+U single point with Bader charges (24 atoms, 336 k-points, spin-polarised): 54 s on 16 vCPUs (AMD EPYC)."]}}